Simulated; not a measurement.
{"formula": "ZnVF6", "space_group": "C2/m", "property": "relaxed structure and formation energy", "method": {"name": "r²SCAN+U (U = 1 eV on V)", "program": "dft", "known_error": "On oxides and halides with a U in our tests, it missed measured formation enthalpies by 0.03 eV per atom and volumes by 1% on average. Its competing phases and elements may have used any of our builds. Put on one zero, their energies agreed within 0.13 meV per atom in nine of ten, but about one magnetic run in fifty ended in another state."}, "notes": ["A learned potential took the relaxation's first steps, and DFT finished it. No distortion of lower symmetry was looked for, except any that an order of spins or orbitals brings, so the crystal may be unstable against one.", "The hull is built from a list of measured and predicted phases of these elements, in the same method. Most of those were relaxed by a learned potential and then loosely by DFT, which in a few left the potential's cell as it was.", "The energies of the metals with a U, and of O₂, F₂ and Cl₂, each have a shift that is fitted to measured formation enthalpies.", "In our tests on fluorides of Cr and Co, the method favoured the metal's higher valence by about 0.2 eV per metal atom, which bears on the energy above the hull.", "A label such as F1 counts that element's sites, in the structure's order.", "The formation energy is relative to hcp Zn, V's fitted energy and F₂'s fitted energy.", "In our tests on five chlorides and bromides, the gap in r²SCAN with a U was up to 1.5 eV too narrow. We have tested no fluoride, whose gap may be several eV too narrow.", "r²SCAN+U can choose the wrong magnetic order, or give one to a crystal that really has none.", "A U can give moments to a compound with one d electron that really has none, as it does the metal SrVO₃, and VO₂, whose ions really pair."], "caution": "Some of these results are doubtful; see the notes after them.", "values": {"formation_energy_eV_per_atom": -2.861, "energy_above_hull_meV_per_atom": 5, "band_gap_eV": 1.42, "gap_is_direct": false, "least_direct_gap_eV": 1.44, "density_g_per_cm3": 3.66, "volume_Å3_per_atom": 13.06, "magnetic_order": "ferromagnetic", "kind_of_order_is_decided_in_this_method": false, "net_moment_μB_per_formula_unit": 1.0, "dimensions_of_bonding": 3, "is_polar": false, "nearest_neighbours_Å": {"V–F": 1.84, "Zn–F": 1.99}, "neighbours": {"Zn": "6 F (2 at 1.99 and 4 at 2.02 Å) [ZnF₆ octahedron]", "V": "6 F (4 at 1.84 and 2 at 1.87 Å) [VF₆ octahedron]", "F1": "1 V at 1.87 Å and 1 Zn at 1.99 Å (V–F–Zn 145°)", "F2": "1 V at 1.84 Å and 1 Zn at 2.02 Å (V–F–Zn 156°)"}, "shortest_distances_of_other_pairs_Å": {"Zn–V": 3.68}, "lowest_mixture_of_other_formulas": [{"formula": "VF4", "space_group": "P2_1/c", "share_of_atoms": 0.625, "formation_energy_eV_per_atom": -2.985}, {"formula": "ZnF2", "space_group": "P4_2/mnm", "share_of_atoms": 0.375, "formation_energy_eV_per_atom": -2.605, "structure_is_from": "the Materials Project"}], "energy_above_that_mixture_meV_per_atom": -18}, "structure": {"cell": {"a": 8.975, "b": 5.497, "c": 5.164, "beta": 124.89}, "sites": [["Zn", "2a", 0, 0, 0], ["V", "2d", 0, 0.5, 0.5], ["F", "4i", 0.2592, 0, 0.1456], ["F", "8j", 0.0549, 0.2604, 0.3198]], "relaxed_in": "r²SCAN+U (U = 1 eV on V)", "before_relaxation": {"source": "a calculated one from the Alexandria database", "space_group": "C2/m", "cell": {"a": 9.174, "b": 5.604, "c": 5.279, "beta": 125}, "sites": [["Zn", "2a", 0, 0, 0], ["V", "2d", 0, 0.5, 0.5], ["F", "4i", 0.2588, 0, 0.1504], ["F", "8j", 0.0525, 0.2605, 0.3173]]}}, "notes_on_the_results": {"notes": ["The lowest orders that were compared lie within 1 meV per magnetic atom of each other, so in this method the crystal would order only below about 10 K, if at all, unless other pairs of spins couple more strongly.", "Through its 6 F, Zn shares corners with 6 V. Through its 6 F, V shares corners with 6 Zn.", "The crystal lies 5 meV per atom above another structure of this formula, one from the Materials Project in space group P-1. That structure has a formation energy of −2.866 eV per atom and 12.4 Å³ per atom, and is listed with 8 atoms in its primitive cell. On its own mesh of k-points, that structure's gap is 1.4 eV in r²SCAN+U (a full calculation may find another magnetic order, and a gap that differs by about 1 eV).", "The magnetic order is undecided, since the lowest states are too close to rank with confidence.", "Occupations of the d shells' natural orbitals, out of 1 for each spin, with U = 1 eV on V: V, majority 0.98, 0.29, 0.28, 0.19, 0.18 and minority 0.26, 0.25, 0.16 × 2, 0.12.", "The electrons with a U may settle in several states, and this is the lowest that a search found in this cell.", "The band gap is indirect, from a point near k = (0.79, 0.38, −0.5) to the zone-boundary point k = (1, 0, −0.5). Both edges of the gap belong to the majority spin. The least direct gap within one spin lies at a point near k = (0.71, 0.29, −0.43). Here k is in the reciprocal axes of the conventional cell."]}, "run_times": {"relaxation_and_ground_state": ["The learned potential PET-OMat, first guess at the structure, which DFT may not use (8 atoms): 8 s on 4 vCPUs (AMD EPYC).", "r²SCAN+U single point, 14 runs: from 6 s (8 atoms, 105 k-points, light settings) to 23 s (8 atoms, 7×7×7 k-mesh, spin-polarised) on 4 vCPUs (AMD EPYC), summing to 2.6 min.", "r²SCAN+U single point, 6 runs (spin-polarised): from 7 s (16 atoms, 64 k-points, light settings) to 33 s (32 atoms, 96 k-points) on 16 vCPUs (AMD EPYC), summing to 94 s.", "r²SCAN+U search for the lowest filling of the orbitals, 2 runs (8 atoms, 3×3×3 k-mesh, spin-polarised, light settings): 7 to 21 s each on 4 vCPUs (AMD EPYC).", "r²SCAN+U relaxation (8 atoms, 72 k-points, spin-polarised, 8 steps): 24 s on 4 vCPUs (AMD EPYC).", "r²SCAN+U single point with band energies, 2 runs (8 atoms, 384 k-points, spin-polarised): 10 s (bands at 28 k-points) and 12 s (bands at 150 k-points) on 16 vCPUs (AMD EPYC).", "Together these used 45 vCPU-minutes."]}}